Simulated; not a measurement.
{"formula": "RbFeScS3", "space_group": "Cmcm", "property": "refractive index and optical absorption", "method": {"name": "r²SCAN by independent particles, moved to HSE06's gap, without excitons, local fields, phonons or spin–orbit coupling", "program": "dft", "known_error": "Our tests don't cover a spectrum that fails its checks."}, "notes": ["Optical spectrum by independent particles, in the DFT code with r²SCAN, without excitons, local fields, phonons or spin–orbit coupling. Every transition is moved up by 1.73 eV, which makes the least direct gap 1.80 eV, as in HSE06. That is also its band gap.", "HSE06 can open a false gap in a magnetic chalcogenide, pnictide or intermetallic compound of V, Cr, Fe, Co or Ni that is really a metal, or make a real gap far too wide: in one of our tests three times the measured one.", "The remaining notes are on the crystal's structure and ground state.", "r²SCAN's large moments can open a gap in a chalcogenide or pnictide of Fe, Co or Ni that is really a metal, as FeSe is, though a real gap may also be over twice as wide.", "r²SCAN can choose the wrong magnetic order, or give one to a crystal that really has none.", "r²SCAN puts the magnetic metals Cr, Fe and Co too low in energy beside many of their compounds, so this crystal's energy above the hull may be too high."], "caution": "Some of these results are doubtful; see the notes after them.", "structure": {"cell": {"a": 3.829, "b": 14.859, "c": 9.937}, "sites": [["Rb", "4c", 0, 0.2561, 0.25], ["Fe", "4c", 0, 0.529, 0.25], ["Sc", "4a", 0, 0, 0], ["S", "4c", 0, 0.941, 0.25], ["S", "8f", 0, 0.3868, 0.5577]], "relaxed_in": "r²SCAN", "starting_structure": "a calculated one from the Alexandria database"}, "values": {"refractive_index_at_589_nm": null, "onset_of_direct_absorption_at_1_per_μm_eV": null}, "ground_state": {"method": "r²SCAN", "program": "dft", "energy_above_hull_meV_per_atom": 20, "magnetic_order": "antiferromagnetic"}, "notes_on_the_results": {"notes": ["The unshifted direct gap is under 0.15 eV. The dipoles grow as one over that gap, and a shift doesn't shrink them, so the absorption near the edge can be far too high. So none of the figures in these notes is given as a value.", "The transition across r²SCAN's least direct gap is weak: its Kane energy 2|p|²/m is 0.13 eV, as a mean over polarisations (0.38 along a, 0.00 along b and 0.00 along c). The first one at that point whose mean Kane energy is 1 eV or more lies 2.64 eV higher. But absorption is strong just above that gap, from transitions at other k-points, so this one doesn't describe the edge, which is given no Kane energy.", "Averaged over polarisations, absorption reaches 1 per μm (10⁴ cm⁻¹) at 1.80 eV, which is at the band gap of 1.80 eV, and 10 per μm at 1.80 eV. At 589 nm (2.10 eV) it is 19 per μm.", "Some polarisation reaches 1 per μm at 1.80 eV, and at 2.62 eV all of them do, a spread of 0.82 eV. By axis, it is first reached at 1.80 eV along a, 2.62 eV along b and 1.82 eV along c.", "Up to 9 eV, the mean ε₂, smoothed by 0.1 eV, has 6 peaks, of which the lowest in energy and the most prominent are 8.5 at 1.9 eV, 6.6 at 2.4 eV, 5.8 at 5.3 eV and 5.2 at 7.2 eV.", "With the ions held, the mean permittivity is 6.60 in the static limit, for a long-wave index of 2.57 and a birefringence of 0.769. At 589 nm the mean refractive index is 2.47 (1.32 along a, 2.14 along b and 3.82 along c), with a birefringence of 2.500. That photon's energy lies above the direct gap, so the index there is the real part of a complex one, and can change fast with the wavelength. The mean index doesn't rise from 656 nm to 486, where it is 2.87 and 1.12, so it has no Abbe number.", "Sunlight (AM1.5G) offers 19.5 mA/cm² above the band gap of 1.80 eV, of which a film 500 nm thick on a mirror, with no reflection at its front, absorbs 19.5. With only the radiative loss of a perfect absorber with that gap, the film's efficiency would be 27.0%.", "The shift exceeds the gap that it corrects, so the strength of the absorption near the edge is uncertain. In a magnet one shift for all transitions is crude, and those within an ion's own shell, which colour many such crystals, are missing."]}, "run_times": {"this_property": ["HSE06 single point with band energies (24 atoms, 20 k-points, bands at 6 k-points, spin-polarised): 77 s on 32 vCPUs (Intel Xeon).", "r²SCAN single point with independent-particle optics (24 atoms, 160 k-points, 80-point k-mesh for the optics, 252 bands, k·p interpolation between the k-points, spin-polarised): 4.3 min on 16 vCPUs (Intel Xeon).", "r²SCAN single point with independent-particle optics (24 atoms, 160 k-points, 1 k-point for the optics, 70 empty bands, spin-polarised): 92 s on 16 vCPUs (Intel Xeon).", "Together these used 2.2 vCPU-hours."]}}